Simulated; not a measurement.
{"formula": "NaLiZn2Cl6", "space_group": "C2/c", "property": "effective masses", "method": {"name": "r²SCAN+rVV10 without spin–orbit coupling or phonons, as the bare bands' conductivity masses, averaged over each edge's carriers at 300 K", "program": "The DFT code and BoltzTraP2 26.3.1", "known_error": "In our tests against HSE06 with spin–orbit coupling, r²SCAN's mean masses were 8% off for the electrons of 12 semiconductors and 13% off for the holes of nine, which were mostly too light."}, "notes": ["A carrier's mass is the harmonic mean over directions.", "The distance to the next band is the least at one k-point, among the states within 0.1 eV of the edge.", "Values are capped at 50 mₑ. A heavier mass is only rough, and the interpolation's noise can make it far too light.", "The remaining notes are on the crystal's structure and ground state.", "The gap of a halide in r²SCAN+rVV10 is typically 25 to 35% too narrow, by our tests."], "caution": "The crystal's structure or ground state is in some doubt; see the notes after the results.", "structure": {"cell": {"a": 12.234, "b": 11.495, "c": 6.477, "beta": 100.4}, "sites": [["Na", "4e", 0, 0.0928, 0.25], ["Li", "4e", 0, 0.7374, 0.25], ["Zn", "8f", 0.1914, 0.4108, 0.2875], ["Cl", "8f", 0.1216, 0.0936, 0.6429], ["Cl", "8f", 0.1198, 0.2589, 0.0992], ["Cl", "8f", 0.1321, 0.4203, 0.6078]], "relaxed_in": "r²SCAN+rVV10", "starting_structure": "a calculated one from the Alexandria database"}, "values": {"electron_mass_mₑ": 0.49, "electron_masses_by_direction_mₑ": {"along b": 0.53, "across that direction": 0.47}, "electron_density_of_states_mass_mₑ": 0.48, "effective_density_of_conduction_states_at_300_K_per_cm3": 8.2e+18, "conduction_bottom_at": "Γ", "distance_to_the_next_conduction_band_eV": 0.91, "hole_mass_mₑ": 2.2, "hole_masses_by_direction_mₑ": {"at 4° from [10−1]": 0.87, "at 21° from the normal to the ab plane": 4.3, "along b": "over 50"}, "hole_density_of_states_mass_mₑ": 5.3, "effective_density_of_valence_states_at_300_K_per_cm3": 3e+20, "valence_top_at": "Γ", "distance_to_the_next_valence_band_eV": 0.18}, "ground_state": {"method": "r²SCAN+rVV10", "program": "dft", "energy_above_hull_meV_per_atom": 14, "magnetic_order": "none"}, "notes_on_the_results": {"notes": ["Holes, whose edge lies at Γ: 0.87 mₑ at 4° from [10−1], 4.35 at 21° from the normal to the ab plane and 170 along b, with a harmonic mean of 2.16. Their density-of-states mass, with all bands and valleys, is 5.28 mₑ. At the edge's own wavevector, the next band lies 0.29 eV lower. Among the states within 0.1 eV of the edge, that vertical distance falls to about 0.18 eV.", "The remaining notes are on the crystal's structure and ground state.", "The crystal's relaxation moved far from the starting structure."]}, "run_times": {"this_property": ["r²SCAN+rVV10 single point with band energies, 5 runs (20 atoms, 24 k-points): from 10 s (bands at 44 k-points) to 39 s (bands at 320 k-points) on 16 vCPUs, summing to 2.3 min.", "BoltzTraP2, band interpolation and Boltzmann transport (20 atoms, 5 bands, 562 irreducible k-points): 5 s on 4 vCPUs (AMD EPYC).", "Together these used 37 vCPU-minutes."]}}